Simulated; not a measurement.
{"formula": "NaBaBiHfO6", "space_group": "F-43m", "property": "refractive index and optical absorption", "method": {"name": "r²SCAN by independent particles, moved to HSE06's gap, without excitons, local fields, phonons or spin–orbit coupling", "program": "dft", "known_error": "In our tests on 54 crystals with direct gaps over 1.2 eV, it missed the refractive index measured below the gap by 3% on average, while Abbe numbers were about a quarter too high, and absorption near the edge was often only half the measured."}, "notes": ["If p, d or f levels of Bi form a band edge, spin–orbit coupling mixes them, which can brighten a weak or forbidden transition, though not one that parity forbids.", "The onsets share the error of HSE06's gap. In our tests on 150 semiconductors to which it gave 1 to 4 eV, HSE06 missed the measured gap by 0.3 eV on average, and was up to about 1 eV too narrow in ionic ones.", "The remaining notes are on the crystal's structure and ground state.", "The gap in r²SCAN is typically 20 to 30% too narrow, by our tests."], "structure": {"cell": {"a": 8.294}, "sites": [["Na", "4a", 0, 0, 0], ["Ba", "4b", 0.5, 0.5, 0.5], ["Bi", "4c", 0.25, 0.25, 0.25], ["Hf", "4d", 0.75, 0.75, 0.75], ["O", "24g", 0.5011, 0.25, 0.25]], "relaxed_in": "r²SCAN", "starting_structure": "a calculated one from the Alexandria database"}, "values": {"refractive_index_at_long_wavelengths": 2.03, "electronic_permittivity": 4.11, "refractive_index_at_589_nm": 2.09, "abbe_number": 23, "onset_of_direct_absorption_at_1_per_μm_eV": 3.95, "onset_above_band_gap_eV": 0.82, "onset_of_direct_absorption_at_10_per_μm_eV": 4.14, "direct_absorption_at_589_nm_per_μm": 0, "efficiency_of_an_ideal_solar_cell_0.5_μm_thick_by_direct_absorption_percent": 0.1}, "ground_state": {"method": "r²SCAN", "program": "dft", "energy_above_hull_meV_per_atom": 45, "magnetic_order": "none"}, "notes_on_the_results": {"notes": ["Every transition is moved up by 1.08 eV, which makes the least direct gap 3.16 eV, as in HSE06. The band gap in HSE06 is 3.13 eV, and without phonons nothing is absorbed between the two.", "The transition across r²SCAN's least direct gap, at X, is forbidden or nearly so: its Kane energy 2|p|²/m is under 0.01 eV. The first transition at that point whose mean Kane energy is 1 eV or more lies 0.89 eV higher.", "Direct absorption that is under 1 per μm, but can still matter in a thick piece, begins at the least direct gap of 3.16 eV.", "Up to 10 eV, the mean ε₂, smoothed by 0.1 eV, has peaks of 4.2 at 4.8 eV and 6.9 at 8.1 eV.", "Sunlight (AM1.5G) offers 1.2 mA/cm² above the band gap of 3.13 eV, of which a film 500 nm thick on a mirror, with no reflection at its front, absorbs 0.0. With only the radiative loss of a perfect absorber with that gap, a film's efficiency would be 0.1%.", "Spin–orbit coupling, which is left out, widens the band gap by 0.05 eV, but hardly changes the least direct one."]}, "run_times": {"this_property": ["HSE06 single point (10 atoms, 4×4×4 k-mesh): 17 s on 16 vCPUs (Intel Xeon).", "r²SCAN single point with independent-particle optics (10 atoms, 5×5×5 k-mesh, 89 bands, k·p interpolation between the k-points): 36 s on 4 vCPUs (Intel Xeon).", "r²SCAN single point with independent-particle optics (10 atoms, 5×5×5 k-mesh, 1 k-point for the optics, 25 empty bands): 12 s on 4 vCPUs (Intel Xeon).", "Together these used 7.7 vCPU-minutes."]}}